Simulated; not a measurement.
{"formula": "BaSr2In4", "space_group": "Immm", "property": "optical response and colour of a metal", "method": {"name": "r²SCAN", "program": "dft", "known_error": "In our tests on 21 metals, its reflectance near 633 nm missed the measured one by 4 percentage points in the median, but by 19 to 28 in copper, TiN and AuAl₂, and in an earlier test by 38 in VN."}, "notes": ["The spectrum is that of independent particles, without local fields or spin–orbit coupling. The free electrons' damping isn't calculated, but taken as 0.1 eV. The transitions between bands are smeared by 0.1 eV, and their lifetimes, which would smooth peaks and dips, are left out.", "A reflectance is a flat surface's at normal incidence, and the colour is that of its mirror reflection in daylight. They and ε are means over polarisations. The film is free-standing and has that mean ε, and the sunlight is AM1.5G. The sphere is far smaller than the wavelength, and a value for a range is a mean over photon energy. The dip is the lowest clear local minimum from 390 to 750 nm, and its place is only rough.", "The lowest plasmon is taken as the first energy at which ε₁ rises through zero with an ε₂ under 2, or under 5 if that zero is sharp. The strongest peak of energy loss can lie far higher. Over 8 eV ε₁ often grazes zero, so the plasmon can be many eV wide, and another zero could have counted. Its energy hasn't been tested against measurement."], "structure": {"cell": {"a": 4.471, "b": 5.011, "c": 21.838}, "sites": [["Ba", "2a", 0, 0, 0], ["Sr", "4j", 0.5, 0, 0.3102], ["In", "4i", 0, 0, 0.4318], ["In", "4j", 0.5, 0, 0.1445]], "relaxed_in": "r²SCAN", "starting_structure": "a calculated one from the Alexandria database"}, "values": {"unscreened_plasma_energy_of_free_electrons_eV": 3.61, "least_unscreened_plasma_energy_over_polarisations_eV": 1.77, "polarisation_of_plasmon_and_onset": "along a", "lowest_plasmon_eV": 10.25, "interband_onset_eV": null, "reflectance_percent": {"450 nm": 50, "550 nm": 55, "633 nm": 59, "650 nm": 59}, "permittivity_at_633_nm": {"ε1": -5.2, "ε2": 22}, "dip_in_reflectance": {"wavelength_nm": 740, "reflectance_percent": 54}, "interband_ε2": {"0.5 eV": 14, "0.75 eV": 13, "1 eV": 17, "1.25 eV": 19, "1.5 eV": 21, "2 eV": 20, "3 eV": 7.3, "5 eV": 4.7}, "plasmonic_quality_−ε1/ε2_at_633_nm": 0.23, "colour_CIELAB": {"L*": 79, "a*": 2, "b*": 5, "C*": 6}, "sunlight_absorbed_by_an_opaque_piece_percent": 43, "daylight_through_a_10_nm_film_percent": 30, "width_of_hyperbolic_range_eV": 0.34, "absorption_of_a_small_sphere_in_water_um2_per_um3": {"400 to 700 nm": 26, "700 to 1350 nm": 6.6}, "mean_interband_ε2_from_800_to_2500_nm": 17}, "ground_state": {"method": "r²SCAN", "program": "dft", "energy_above_hull_meV_per_atom": 38, "magnetic_order": "none"}, "notes_on_the_results": {"notes": ["The free electrons' plasma energy is 3.61 eV (5.3 along a, 2.8 along b and 1.8 along c). The plasmon is given for light polarised along a, where the crystal conducts best. That polarisation's ε₁ first rises through zero at 3.87 eV, but with an ε₂ of 3.3 that is too damped to count as a plasmon. With such a loss a zero counts only if its width is under a fifth of its energy, and this one's width is 2.23 eV. The lowest zero that is sharp, or has little loss, is the plasmon at 10.25 eV.", "Up to 8 eV, the mean ε₂ of the transitions between bands has a local peak of 24 at 1.8 eV. For light polarised along a, the ε₂ of the transitions between bands is already over 1 at 0.3 eV, the lowest energy that is looked at, so no onset is given. A clear window, in which it stays under 1 just above the plasmon, is looked for only where the plasmon lies under 5 eV.", "At 633 nm, by axis, ε is −3.7 + 6.9i along a, −3.7 + 31i along b and −8.2 + 29i along c. Depending on the polarisation, it reflects 51% along a, 63% along b and 65% along c, a contrast of 14 points.", "The absorption of a small sphere of it in water has no strong, clear peak between 0.5 and 5 eV, but rises to 95 μm² per μm³ by 5 eV. The sphere's plasmon needs ε₁ near −3.5 and a small ε₂.", "From 0.64 eV to 0.98 eV the crystal is hyperbolic: ε₁ is negative for one polarisation and positive for another, and in both larger in size than ε₂. The loss matters least at 0.76 eV, where ε is −44 + 19i along a, 19 + 9.8i along b and 18 + 19i along c. Its lower end is set by the positive ε₁, and just beyond it ε is 8.0 + 8.7i along b. Its upper end is set by the positive ε₁, and just beyond it ε is 22 + 22i along b."]}, "run_times": {"this_property": ["r²SCAN single point with independent-particle optics (7 atoms, 240 k-points, 124 bands, k·p interpolation between the k-points): 2.2 min on 4 vCPUs (AMD EPYC)."]}}